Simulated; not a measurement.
{"formula": "Cu3SbS4", "space_group": "I-42m", "property": "Mössbauer parameters", "of": {"nucleus": "121Sb"}, "method": {"name": "r²SCAN", "program": "dft", "known_error": "In our tests its isomer shifts missed 16 measured ones by 0.5 mm/s on average, and its quadrupole couplings missed 83 measured ones of various elements, three of them Sb's, by 10% in the median."}, "notes": ["The parameters are for atoms at rest. The coupling is eQVzz, for a tabulated quadrupole moment Q of −543 mb (Stone, IAEA, INDC(NDS)-0833, 2021).", "The isomer shift is against InSb, from the density at the nucleus by a straight line that is fitted to measured shifts. In our tests that line put InSb itself at +0.47 mm/s, and not at zero. How well it ranks similar crystals hasn't been tested.", "Spin–orbit coupling is left out, which can move the gradients at and beside Sb. In our tests it moved some heavy elements' by next to nothing, and Bi's in Bi₂Se₃ by over half.", "The remaining notes are on the crystal's structure and ground state.", "r²SCAN puts Cu's and Ag's filled d levels too high, so such a compound's gap is typically 0.6 to 1.1 eV too narrow, and can close."], "values": {"sites": {"Sb": {"isomer_shift_mm_per_s": -1.21, "quadrupole_coupling_mm_per_s": -0.23, "Vzz_1e21_V_per_m2": 0.52, "asymmetry": 0, "Vzz_axis": "along c"}}}, "structure": {"cell": {"a": 5.371, "c": 10.741}, "sites": [["Cu", "2a", 0, 0, 0], ["Cu", "4d", 0, 0.5, 0.25], ["Sb", "2b", 0, 0, 0.5], ["S", "8i", 0.238, 0.238, 0.1317]], "relaxed_in": "r²SCAN", "starting_structure": "a measured one from the Crystallography Open Database"}, "ground_state": {"method": "r²SCAN", "program": "dft", "energy_above_hull_meV_per_atom": 15, "magnetic_order": "none"}, "notes_on_the_results": {"notes": ["By Löwdin's projections, Sb's valence shell holds 1.55 s and 2.46 p electrons, of which the p orbital along the axis of Vzz holds 0.82 electrons, and the two across it 0.82 each on average. These counts move charge from anions to cations, so they compare only between sites with like neighbours, and to about 0.03 electron. So small an imbalance says little about the gradient. In a few test crystals an s electron was worth about −19 mm/s of shift, and a p electron +1."]}, "run_times": {"this_property": ["r²SCAN single point with electric field gradients (8 atoms, 15×15×15 k-mesh): 22 s on 16 vCPUs (Intel Xeon).", "r²SCAN single point with electric field gradients (8 atoms, 1,152 k-points): 20 s on 4 vCPUs (AMD EPYC).", "r²SCAN single point (8 atoms, 600 k-points): 16 s on 4 vCPUs (AMD EPYC).", "Together these used 8.3 vCPU-minutes."]}}